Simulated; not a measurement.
{"step": "TaNBr2* → TaBr2* + N*", "face": "ε-TaN(10-11)", "about": "Part of a network of reactions for the thermal atomic layer deposition of TaN on itself. The slab was cut from the crystal at rev-vdW-DF2's lattice (a = 5.210, c = 2.913 Å), and is 9.2 Å thick, with its lowest 58% of atoms held and N outermost. In rev-vdW-DF2 it had the lowest surface energy of 12 endings with the film's own formula, of 4 low-index faces that aren't polar, each in its smallest cell. In rev-vdW-DF2's tests of this slab with Cl, CO and an adatom, a finer k-mesh than the energies' moved an energy of adsorption by up to 0.02 eV (0.7%), a wider cell (where the site was the same) by 0.006 eV (0.3%), and more held layers by 0.03 eV (1.1%), where the percentages are of those energies' mean size. Vibrations are taken on a rigid slab, so by the reduced mass the stretch of a bond to one of its N, other than H's, can be a quarter or more too low. The film is taken to be this form of the crystal, though it may grow in another, or be amorphous.", "method": "Plane-wave PAW DFT in our DFT code. rev-vdW-DF2 made the structures and vibrations, from starts that learned potentials proposed, and r²SCAN+rVV10, optB88-vdW and RPBE are single points on those structures. optB88-vdW is close kin to rev-vdW-DF2, so their agreement shows little, and RPBE has no dispersion, so it binds large fragments too weakly. A star marks what is adsorbed. Each fragment is alone in its cell on a clean face, where a film that grows is crowded and rough. Energies are electronic, with no zero-point energy unless they say so. The slab is Ta48N48, with its lowest 56 atoms held, in a cell of 1.12 nm² by 25 Å, with a dipole correction. Its k-mesh is 2×2 shifted for structures and 3×3 shifted for energies, which are extrapolated from a Gaussian smearing of 0.2 eV. Each energy had a search for lower electronic states. rev-vdW-DF2's also tested for a magnet, and the other methods have spin only where it found one. Wavenumbers are with the slab held still, so by the reduced mass the stretch of a bond to one of its atoms is too low, by up to about half where that atom is much the lighter. Reactants and products are each at their lowest found, and apart, from runs that aren't among those timed here. Atoms count as bonded within 1.22 times the sum of their covalent radii plus 0.1 Å, and hollows of different stacking aren't told apart.", "search": "The learned potential PET-MAD began 18 scans and 40 guesses with the bonds half made, and refined the lowest, which it also tried at 24 other places. Another learned potential climbed from 32 copies of the lowest tops. DFT tried 4 of the lowest paths, and a lower one may exist. Moves between sites and conformers are taken to be faster than the step. One calculator jumped between all these structures, which is the likely cause of any warning on its trajectory's energy.", "known_errors": ["Against 15 barriers of small molecules on Ru, Rh, Ir and NiAl, derived from measurements (three are those of functionals that match molecular beams, one of them RPBE), the mean absolute error was 0.41 eV (46% of the mean size) in rev-vdW-DF2, 0.50 (55%) in r²SCAN+rVV10, 0.35 (39%) in optB88-vdW and 0.16 (18%) in RPBE. On average rev-vdW-DF2 put the 7 from the gas 0.56 eV (77%) too low, the 5 splittings on the surface 0.29 eV (31%) too low and the 3 recombinations 0.28 eV (22%) too high. In rev-vdW-DF2, 29 differences between them of over 0.2 eV (0.87 on average) were 58% off, and 86% had the right sign. So rev-vdW-DF2 missed our pass mark (0.2 eV and 25%, with differences under 50% off and 85% right in sign). RPBE met it. Trends between faces are barely tested. No measured case had a halogen, a precursor or a large ligand, or was on Mo or a silicide.", "In all 26 whole reactions that were checked against tabulated enthalpies (of metal halides, carbonyls and RuO₄), all four methods put the way from the gaseous precursor to the film too far uphill, by a mean 1.6 to 1.9 eV a molecule (47% to 57% of the mean size). Their spread doesn't show this error, and how it's shared among the steps is unknown.", "A random 162 steps were searched again on PET-MAD alone, about three times as hard and from another seed. In rev-vdW-DF2 its top was over 0.1 eV lower (about 14% of a typical barrier) in 24, and that much higher in 11. Only 10 of the lower ones were converged saddles that lead to the products, and those were at most 0.5 eV lower.", "As a test of the program alone, VASP made r²SCAN+rVV10 single points on the same structures for 1099 steps of smaller fragments without spin. Its barriers differed from our DFT code's by a mean 0.004 eV (0.6% of their mean size), and by at most 0.03."], "outcome": "The top is a saddle that was converged on DFT's forces, with a negative curvature along its mode. DFT relaxations from its two sides gave the structures before and after it. Those could stop at 0.05 eV/Å, so either may be a shelf and no true minimum.", "top_above_the_reactants_eV": {"rev-vdW-DF2": 1.62, "r²SCAN+rVV10": 1.81, "optB88-vdW": 1.61, "RPBE": 1.62, "range": "0.20 eV, 12% of their mean size (0.20 eV without RPBE)"}, "reaction_energy_eV": {"rev-vdW-DF2": 1.17, "r²SCAN+rVV10": 1.3, "optB88-vdW": 1.2, "RPBE": 1.11, "range": "0.19 eV, 16% of their mean size (0.13 eV without RPBE)", "signs": "agree"}, "rates": {"about": "By transition-state theory, at kT/h over the highest in free energy of the top and the two sides, with no tunnelling, diffusion or count of equivalent paths. Where two fragments meet, a constant is per site, and is to be multiplied by both coverages. The adsorbate's atoms vibrate harmonically on a rigid slab, with imaginary modes and those under 50 cm⁻¹ raised to that, which understates the entropy of what is loosely bound.", "°C": [200, 300, 400], "forward": {"rev-vdW-DF2_zero_point_change_to_the_top_eV": -0.03, "rev-vdW-DF2_prefactor_over_the_top_at_300_°C_per_s": "9.0e+12", "log10_rate_constant_per_s": {"rev-vdW-DF2": [-4.1, -1.1, 1.1], "r²SCAN+rVV10": [-6.1, -2.7, -0.4], "optB88-vdW": [-3.9, -0.9, 1.2], "RPBE": [-4.1, -1.1, 1.1], "range": [2.2, 1.8, 1.6], "range_without_RPBE": [2.2, 1.8, 1.6]}}, "backward": {"rev-vdW-DF2_zero_point_change_to_the_top_eV": -0.02, "rev-vdW-DF2_prefactor_over_the_top_at_300_°C_per_s": "8.0e+12", "log10_rate_constant_per_s": {"rev-vdW-DF2": [8.3, 9.1, 9.7], "r²SCAN+rVV10": [7.6, 8.5, 9.2], "optB88-vdW": [8.7, 9.4, 10.0], "RPBE": [7.5, 8.5, 9.2], "range": [1.2, 0.9, 0.8], "range_without_RPBE": [1.1, 0.9, 0.8]}}}, "in_rev-vdW-DF2": {"apart": {"TaNBr2*": "Ta to 1 N and 4 Ta; Br to 1 Ta; N to 2 Ta", "TaBr2*": "Ta to 2 N and 4 Ta; Br to 1 Ta", "N*": "N to 3 Ta"}, "along_the_path": {"before": {"eV_against_the_top_on_the_structures_mesh": -1.52, "parting_Ta1–N4_Å": 1.94, "bonded": "Ta to 2 N and 4 Ta; Br to 1 Ta; N to 2 Ta"}, "top": {"eV_against_the_top_on_the_structures_mesh": 0.0, "parting_Ta1–N4_Å": 3.42, "bonded": "Ta to 2 N and 4 Ta; Br to 1 Ta; N to 3 Ta"}, "after": {"eV_against_the_top_on_the_structures_mesh": -0.05, "parting_Ta1–N4_Å": 3.79, "bonded": "Ta to 2 N and 4 Ta; Br to 1 Ta; N to 3 Ta"}}, "at_the_top": {"bonds_to_the_slab_Å": {"Ta1–N(s)": [2.03, 2.13], "Ta1–Ta(s)": [2.86, 3.0, 3.01, 3.56], "Br2–Ta(s)": [2.91], "N4–Ta(s)": [1.96, 2.18, 2.37]}, "own_bonds_Å": {"Ta1–Br2": 2.58, "Ta1–Br3": 2.46}, "bader_charge_e": -0.99, "bader_charges_e": {"Ta1": 1.49, "Br2": -0.55, "Br3": -0.53, "N4": -1.39}, "work_function_eV": {"clean": 4.28, "with_it": 4.84}, "d_band_centre_of_the_bonded_atoms_when_clean_eV": 0.92, "largest_move_of_a_slab_atom_Å": 0.23, "wavenumbers_cm-1": "27 33 43 46 78 96 132 145 199 238 411 618", "structure_Å": "Ta1 0.00 0.00 1.08; Br2 0.41 2.37 2.02; Br3 0.60 -1.41 3.01; N4 -3.14 1.16 0.39; Ta(s) -1.89 0.39 -1.22; Ta(s) 0.13 3.02 -0.80; Ta(s) 0.20 -2.27 -0.89; N(s) 0.18 0.94 -0.82; Ta(s) 2.38 0.29 -0.49; N(s) -1.32 -1.23 0.16; Ta(s) -5.09 0.41 -0.72; Ta(s) -3.13 2.92 -0.47"}}, "doubts": ["Some of these results are doubtful; see the notes after them."], "notes_on_the_results": {"doubts": ["On a rigid slab the saddle has no imaginary mode, so its lowest one is left out of the rates."]}, "run_times": ["a search for a fragment's poses with the learned potential PET-MAD (100 atoms): 912 s on 16 vCPUs (Intel Xeon).", "a search for a step's saddles with the learned potential PET-MAD (100 atoms): 896 s on 16 vCPUs (AMD EPYC).", "rev-vdW-DF2 search for a saddle and its ends in our DFT code, with the learned potential PET-MAD choosing the steps, 2 runs (100 atoms): 933 to 1,670 s each on 16 vCPUs (AMD EPYC).", "rev-vdW-DF2 relaxation of a slab in our DFT code (96 atoms): 72 s on 16 vCPUs (AMD EPYC).", "rev-vdW-DF2 single point on a slab in our DFT code, with a search for lower electronic states, 3 runs (96 to 100 atoms): 51 to 1,028 s each on 16 vCPUs (AMD EPYC, Intel Xeon).", "r²SCAN+rVV10 single point on a slab in our DFT code, with a search for lower electronic states, 2 runs (96 to 100 atoms): 261 to 514 s each on 16 vCPUs (AMD EPYC, Intel Xeon).", "optB88-vdW single point on a slab in our DFT code, with a search for lower electronic states, 2 runs (96 to 100 atoms): 78 to 153 s each on 16 vCPUs (AMD EPYC).", "RPBE single point on a slab in our DFT code, with a search for lower electronic states, 2 runs (96 to 100 atoms): 153 to 251 s each on 16 vCPUs (Intel Xeon).", "searches for saddles and their ends with a learned potential, and not DFT (100 atoms): 31 s on one shared H100.", "rev-vdW-DF2 force constants of an adsorbate by finite differences in our DFT code (100 atoms): 508 s on 16 vCPUs (AMD EPYC)."]}